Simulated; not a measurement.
{"formula": "GeSi2As4", "space_group": "I-42m", "property": "Bader charges", "method": {"name": "r²SCAN, with Bader's analysis of the density", "program": "our DFT code", "known_error": "In our tests on over 100 crystals, our DFT code's and VASP's mean charges of an element differed by 0.01 e in the median, and by about 0.3 e at most, in perchlorates, where our DFT code's match a calculation with all the electrons."}, "notes": ["A Bader charge is not an oxidation state: in a salt it's usually smaller, and in an alloy it also counts how the atoms share the space.", "Our own script averages the atoms' charges, and gives any maximum of the density on a bond between two like atoms of a non-metal or metalloid to those atoms."], "caution": "The crystal's structure or ground state is in some doubt; see the notes after the results.", "values": {"mean_charges_e": {"Ge": 0.43, "Si": 0.99, "As": -0.6}, "mean_basin_volumes_Å3": {"Ge": 19.3, "Si": 15.3, "As": 26.6}}, "structure": {"cell": {"a": 5.351, "c": 10.92}, "sites": [["Ge", "2a", 0, 0, 0], ["Si", "4d", 0, 0.5, 0.25], ["As", "8i", 0.2219, 0.2219, 0.3837]], "relaxed_in": "r²SCAN", "starting_structure": "a calculated one from the Alexandria database"}, "ground_state": {"method": "r²SCAN", "program": "our DFT code", "energy_above_hull_meV_per_atom": 70, "magnetic_order": "none"}, "notes_on_the_results": {"notes": ["The remaining notes are on the crystal's structure and ground state.", "In r²SCAN, a gap as narrow as this crystal's is often half the real one, or less."]}, "run_times": {"this_property": ["Our DFT code, r²SCAN single point with Bader charges (7 atoms, 245 k-points): 10 s on 4 vCPUs (AMD EPYC)."]}}